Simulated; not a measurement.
{"formula": "La2FeSi3", "space_group": "Fmmm", "property": "magnetic moments under pressure", "method": {"name": "r²SCAN, from cells of slightly less and more volume with the shape and atoms relaxed, at 0 K", "program": "dft", "known_error": "In our tests of r²SCAN on three strongly magnetic metals, the net moment's fall with pressure was within 12% of the measured one in two of them, but three times too small in YFe₂, and in 29 crystals whose d ln m/d ln V was 1 or more, another meta-GGA found no magnetic order in half, and typically differed by a factor of two in the rest."}, "notes": ["The remaining notes are on the crystal's structure and ground state.", "r²SCAN puts the magnetic metals Cr, Fe and Co too low in energy beside many of their compounds, so one that has been made can seem unstable, most of all where that element is among its competing phases.", "r²SCAN can give a metal moments that are too large, or that the real one lacks, and can choose the wrong order."], "values": {"log_moment_slope_with_log_volume": 0.51, "hydrostatic_bulk_modulus_GPa": 87.4}, "structure": {"cell": {"a": 8.293, "b": 8.805, "c": 14.304}, "sites": [["La", "8f", 0.25, 0.25, 0.25], ["La", "8h", 0, 0.2466, 0], ["Fe", "8i", 0, 0, 0.3349], ["Si", "8i", 0, 0, 0.1705], ["Si", "16n", 0.2439, 0, 0.4151]], "relaxed_in": "r²SCAN", "starting_structure": "a guess, made by putting other elements into a known structure and scaling its cell"}, "ground_state": {"method": "r²SCAN", "program": "dft", "energy_above_hull_meV_per_atom": 5, "magnetic_order": "antiferromagnetic"}, "notes_on_the_results": {"notes": ["With 2% less and more volume (steps of 0.02 in ln V), and the shape and atoms relaxed, in the same magnetic order, the pressure changes by +1.82 and −1.68 GPa, which is a bulk modulus of 87.4 GPa. Each 1% of volume changes a by 0.28%, b by 0.44% and c by 0.28%.", "The integral of the spin density's size, which is 0.56 μB per atom, changes by −1.04% when squeezed and by +1.01% when stretched, so d ln m/d ln V is 0.51."]}, "run_times": {"this_property": ["r²SCAN relaxation in a fixed cell, 6 runs (24 atoms, 180 k-points, spin-polarised): from 35 s (3 steps) to 1.9 min (4 steps) on 16 vCPUs, summing to 9.2 min."]}}